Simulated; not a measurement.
{"formula": "Ba2Pd4PtSn3", "space_group": "P-4m2", "property": "optical response and colour of a metal", "method": {"name": "r²SCAN", "program": "dft", "known_error": "In our tests on 21 metals, its reflectance near 633 nm missed the measured one by 4 percentage points in the median, but by 19 to 28 in copper, TiN and AuAl₂, and in an earlier test by 38 in VN."}, "notes": ["The spectrum is that of independent particles, without local fields or spin–orbit coupling. The free electrons' damping isn't calculated, but taken as 0.1 eV. The transitions between bands are smeared by 0.1 eV, and their lifetimes, which would smooth peaks and dips, are left out.", "A reflectance is a flat surface's at normal incidence, and the colour is that of its mirror reflection in daylight. They and ε are means over polarisations. The film is free-standing and has that mean ε, and the sunlight is AM1.5G. The sphere is far smaller than the wavelength, and a value for a range is a mean over photon energy.", "The lowest plasmon is taken as the first energy at which ε₁ rises through zero with an ε₂ under 2, or under 5 if that zero is sharp. The strongest peak of energy loss can lie far higher. Over 8 eV ε₁ often grazes zero, so the plasmon can be many eV wide, and another zero could have counted. Its energy hasn't been tested against measurement."], "values": {"unscreened_plasma_energy_of_free_electrons_eV": 4.41, "least_unscreened_plasma_energy_over_polarisations_eV": 2.7, "polarisation_of_plasmon_and_onset": "across c", "lowest_plasmon_eV": 11.23, "interband_onset_eV": null, "reflectance_percent": {"450 nm": 43, "550 nm": 54, "633 nm": 55, "650 nm": 56}, "permittivity_at_633_nm": {"ε1": -4.6, "ε2": 12}, "interband_ε2": {"0.5 eV": 68, "0.75 eV": 38, "1 eV": 23, "1.25 eV": 16, "1.5 eV": 13, "2 eV": 12, "3 eV": 6.3, "5 eV": 5.3}, "plasmonic_quality_−ε1/ε2_at_633_nm": 0.39, "colour_CIELAB": {"L*": 78, "a*": -3, "b*": 10, "C*": 11}, "sunlight_absorbed_by_an_opaque_piece_percent": 39, "daylight_through_a_10_nm_film_percent": 38, "width_of_hyperbolic_range_eV": 0.0, "absorption_of_a_small_sphere_in_water_um2_per_um3": {"400 to 700 nm": 30, "700 to 1350 nm": 7.2}, "mean_interband_ε2_from_800_to_2500_nm": 27}, "structure": {"cell": {"a": 4.624, "c": 11.029}, "sites": [["Ba", "2g", 0, 0.5, 0.2603], ["Pd", "1a", 0, 0, 0], ["Pd", "1b", 0.5, 0.5, 0], ["Pd", "2g", 0, 0.5, 0.634], ["Pt", "1c", 0.5, 0.5, 0.5], ["Sn", "1d", 0, 0, 0.5], ["Sn", "2g", 0, 0.5, 0.879]], "relaxed_in": "r²SCAN", "starting_structure": "a calculated one from the Alexandria database"}, "ground_state": {"method": "r²SCAN", "program": "dft", "energy_above_hull_meV_per_atom": 96, "magnetic_order": "none"}, "notes_on_the_results": {"notes": ["The free electrons' plasma energy is 4.41 eV (5.1 across c and 2.7 along c). The plasmon is given for light polarised across c, where the crystal conducts best. That polarisation's ε₁ first rises through zero at 4.09 eV, but with an ε₂ of 5.1 that is too damped to count as a plasmon. The lowest zero that is sharp, or has little loss, is the plasmon at 11.23 eV.", "For light polarised across c, the ε₂ of the transitions between bands is already over 1 at 0.3 eV, the lowest energy that is looked at, so no onset is given. A clear window, in which it stays under 1 just above the plasmon, is looked for only where the plasmon lies under 5 eV.", "At 633 nm, depending on the polarisation, it reflects 53% across c and 57% along c, a contrast of 4 points.", "The absorption of a small sphere of it in water has no strong, clear peak between 0.5 and 5 eV, but rises to 68 μm² per μm³ by 5 eV. The sphere's plasmon needs ε₁ near −3.5 and a small ε₂.", "From 3.01 eV to 4.09 eV, ε₁ is negative for one polarisation and positive for another, and that is the widest of several such stretches. But to count as hyperbolic it has to be larger in size than ε₂ in both, and no such range is 0.05 eV wide. Within that stretch it comes nearest at 3.84 eV, where ε is −0.94 + 5.9i across c and 3.2 + 7.0i along c."]}, "run_times": {"this_property": ["r²SCAN single point with independent-particle optics (10 atoms, 256 k-points, 128-point k-mesh for the optics, 182 bands, k·p interpolation between the k-points): 5.0 min on 4 vCPUs (Intel Xeon)."]}}